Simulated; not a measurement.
{"formula": "Na2Pb2MgO6", "space_group": "C2/m", "property": "effective masses", "method": {"name": "r²SCAN without spin–orbit coupling or phonons, as the bare bands' conductivity masses, averaged over each edge's carriers at 300 K", "program": "The DFT code and BoltzTraP2 26.3.1", "known_error": "We have no test on bands as narrow as its holes', whose masses depend strongly on the functional, and whose real carriers often hop as small polarons, while in our tests the electrons' masses of 12 semiconductors were 8% off HSE06's."}, "notes": ["A carrier's mass is the harmonic mean over directions.", "The distance to the next band is the least at one k-point, among the states within 0.1 eV of the edge.", "Coordinates of k are in the reciprocal axes of the conventional cell.", "The remaining notes are on the crystal's structure and ground state.", "The gap in r²SCAN is typically 20 to 30% too narrow, by our tests."], "structure": {"cell": {"a": 5.586, "b": 9.742, "c": 5.806, "beta": 107.53}, "sites": [["Na", "4g", 0, 0.162, 0], ["Pb", "4h", 0, 0.3354, 0.5], ["Mg", "2c", 0, 0, 0.5], ["O", "4i", 0.2537, 0, 0.3045], ["O", "8j", 0.2257, 0.1697, 0.7074]], "relaxed_in": "r²SCAN", "starting_structure": "a calculated one from the Alexandria database"}, "values": {"electron_mass_mₑ": 0.37, "electron_masses_by_direction_mₑ": {"at 2° from a": 0.32, "along b": 0.33, "at 2° from the normal to the ab plane": 0.52}, "electron_density_of_states_mass_mₑ": 0.37, "effective_density_of_conduction_states_at_300_K_per_cm3": 5.6e+18, "conduction_bottom_at": "Γ", "distance_to_the_next_conduction_band_eV": 2.68, "hole_mass_mₑ": 4.3, "hole_masses_by_direction_mₑ": {"along b": 2.5, "at 7° from [101]": 4.7, "at 5° from [10−1]": 13}, "hole_density_of_states_mass_mₑ": 8.4, "effective_density_of_valence_states_at_300_K_per_cm3": 6.1e+20, "valence_top_at": "near k = (0.2, 1, −0.14)", "distance_to_the_next_valence_band_eV": 0.04}, "ground_state": {"method": "r²SCAN", "program": "dft", "energy_above_hull_meV_per_atom": 41, "magnetic_order": "none"}, "run_times": {"this_property": ["r²SCAN single point with band energies, 2 runs (11 atoms, 4×4×4 k-mesh): 7 s (bands at 1 k-point) and 24 s (bands at 110 k-points) on 4 vCPUs (Intel Xeon).", "r²SCAN single point with band energies, 4 runs (11 atoms, 4×4×4 k-mesh): from 6 s (bands at 221 k-points) to 23 s (bands at 320 k-points) on 16 vCPUs (Intel Xeon), summing to 46 s.", "BoltzTraP2, band interpolation and Boltzmann transport (11 atoms, 6 bands, 587 irreducible k-points): 10 s on 4 vCPUs (AMD EPYC).", "Together these used 15 vCPU-minutes."]}}